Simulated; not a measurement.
{"formula": "MgCdSn2As4", "space_group": "I-4", "property": "relaxed structure and formation energy", "method": {"name": "r²SCAN+rVV10", "program": "dft", "known_error": "On compounds with a large volume per atom in our tests, it missed measured formation enthalpies by 0.06 eV per atom and volumes by 1.7% on average. Its competing phases and elements may have used any of our builds. Put on one zero, their energies agreed within 0.13 meV per atom in nine of ten, but about one magnetic run in fifty ended in another state."}, "notes": ["A learned potential took the relaxation's first steps, and DFT finished it. No distortion of lower symmetry was looked for, except any that an order of spins or orbitals brings, so the crystal may be unstable against one.", "The values with spin–orbit coupling rest on a further run, with no atom moved. All the others leave it out.", "The hull is built from a list of measured and predicted phases of these elements, in the same method. Most of those were relaxed by a learned potential and then loosely by DFT, which in a few left the potential's cell as it was.", "A label such as Sn1 counts that element's sites, in the structure's order.", "Our list of phases has no other structure of this formula, so none was compared."], "caution": "Some of these results are doubtful; see the notes after them.", "values": {"formation_energy_eV_per_atom": -0.291, "energy_above_hull_meV_per_atom": 0, "cohesive_energy_eV_per_atom": 3.08, "band_gap_eV": 0.55, "gap_is_direct": true, "least_direct_gap_eV": 0.55, "density_g_per_cm3": 5.06, "volume_Å3_per_atom": 27.64, "magnetic_order": "none", "formation_energy_with_spin_orbit_eV_per_atom": -0.29, "band_gap_with_spin_orbit_eV": 0.47, "least_direct_gap_with_spin_orbit_eV": 0.47, "dimensions_of_bonding": 3, "is_polar": false, "nearest_neighbours_Å": {"Mg–As": 2.61, "Sn–As": 2.61, "Cd–As": 2.65}, "neighbours": {"Mg": "4 As at 2.61 Å [MgAs₄ tetrahedron]", "Cd": "4 As at 2.65 Å [CdAs₄ tetrahedron]", "Sn1": "4 As at 2.61 Å [SnAs₄ tetrahedron]", "Sn2": "4 As at 2.61 Å [SnAs₄ tetrahedron]", "As": "1 Mg at 2.61 Å, 2 Sn at 2.61 Å and 1 Cd at 2.65 Å"}, "lowest_mixture_of_other_formulas": [{"formula": "CdSnAs2", "space_group": "I-42d", "share_of_atoms": 0.5, "formation_energy_eV_per_atom": -0.181, "structure_is_from": "the Materials Project"}, {"formula": "MgSnAs2", "space_group": "I-42d", "share_of_atoms": 0.5, "formation_energy_eV_per_atom": -0.402, "structure_is_from": "the Materials Project"}], "energy_above_that_mixture_meV_per_atom": 0}, "structure": {"cell": {"a": 6.094, "c": 11.909}, "sites": [["Mg", "2a", 0, 0, 0], ["Cd", "2c", 0, 0.5, 0.25], ["Sn", "2b", 0, 0, 0.5], ["Sn", "2d", 0, 0.5, 0.75], ["As", "8g", 0.2469, 0.2521, 0.8765]], "relaxed_in": "r²SCAN+rVV10", "before_relaxation": {"source": "a calculated one from the Open Quantum Materials Database", "space_group": "I-4", "cell": {"a": 6.163, "c": 12.147}, "sites": [["Mg", "2a", 0, 0, 0], ["Cd", "2c", 0, 0.5, 0.25], ["Sn", "2b", 0, 0, 0.5], ["Sn", "2d", 0, 0.5, 0.75], ["As", "8g", 0.2462, 0.2501, 0.8767]]}}, "notes_on_the_results": {"notes": ["With a gap as narrow as this crystal's, r²SCAN+rVV10 can put the wrong valley lowest, as it does in Ge.", "Through its 4 As, Mg shares corners with 4 Cd and 8 Sn. Through its 4 As, Cd shares corners with 4 Mg and 8 Sn. Through its 4 As, each Sn shares corners with 4 Mg, 4 Cd and 4 Sn (Sn–As–Sn 109°).", "The formation energy is relative to hcp Mg, hcp Cd, grey Sn and grey As.", "No moments survive from a start with parallel spins.", "The band gap is direct, at Γ.", "At its size, the gap in r²SCAN+rVV10 is typically 20 to 40% too narrow, by our tests, and can be under half the real one."]}, "run_times": {"relaxation_and_ground_state": ["The learned potential PET-MAD, first guess at the structure, which DFT may not use (8 atoms): 10 s on 4 vCPUs (AMD EPYC).", "r²SCAN+rVV10 single point, 4 runs (8 atoms): from 8 s (4×4×4 k-mesh) to 15 s (200 k-points) on 4 vCPUs (AMD EPYC), summing to 50 s.", "r²SCAN+rVV10 relaxation (8 atoms, 75 k-points, 5 steps): 14 s on 4 vCPUs (AMD EPYC).", "r²SCAN+rVV10 single point with band energies (8 atoms, 5×5×5 k-mesh, bands at 97 k-points): 11 s on 16 vCPUs (AMD EPYC).", "r²SCAN+rVV10 single point with band energies (8 atoms, 5×5×5 k-mesh, bands at 3 k-points): 10 s on 4 vCPUs (AMD EPYC).", "r²SCAN+rVV10+SOC single point with band energies (8 atoms, 4×4×4 k-mesh, bands at 9 k-points): 12 s on 16 vCPUs (AMD EPYC).", "Together these used 12 vCPU-minutes."]}}